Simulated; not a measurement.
{"formula": "BaMgAsH", "space_group": "P3m1", "property": "relaxed structure and formation energy", "method": {"name": "r²SCAN", "program": "dft", "known_error": "On compounds other than oxides and halides in our tests, it missed measured formation enthalpies by 0.06 eV per atom and volumes by 1.6% on average. Its competing phases and elements may have used any of our builds. Put on one zero, their energies agreed within 0.13 meV per atom in nine of ten, but about one magnetic run in fifty ended in another state."}, "notes": ["A learned potential took the relaxation's first steps, and DFT finished it. No distortion of lower symmetry was looked for, except any that an order of spins or orbitals brings, so the crystal may be unstable against one.", "The hull is built from a list of measured and predicted phases of these elements, in the same method. Most of those were relaxed by a learned potential and then loosely by DFT, which in a few left the potential's cell as it was.", "The formation energy leaves out zero-point energy, which matters with so much hydrogen.", "The formation energy is relative to bcc Ba, hcp Mg, black As (not its usual form) and H₂ molecules.", "Our list of phases has no other structure of this formula, so none was compared.", "The gap in r²SCAN is typically 20 to 30% too narrow, by our tests."], "values": {"formation_energy_eV_per_atom": -0.996, "energy_above_hull_meV_per_atom": 0, "cohesive_energy_eV_per_atom": 3.23, "band_gap_eV": 2.22, "gap_is_direct": false, "least_direct_gap_eV": 2.7, "density_g_per_cm3": 4.38, "volume_Å3_per_atom": 22.51, "magnetic_order": "none", "dimensions_of_bonding": 3, "is_polar": true, "nearest_neighbours_Å": {"Mg–H": 1.92, "Ba–H": 2.64, "Mg–As": 2.64}, "neighbours": {"Ba": "3 H at 2.64 Å and 3 As at 3.49 Å [3 more As at 3.82 Å]", "Mg": "1 H at 1.92 Å and 3 As at 2.64 Å [MgHAs₃, with angles of 99 and 117°]", "As": "3 Mg at 2.64 Å and 3 Ba at 3.49 Å", "H": "1 Mg at 1.92 Å and 3 Ba at 2.64 Å"}, "shortest_distances_of_other_pairs_Å": {"Ba–Mg": 3.52}, "lowest_mixture_of_other_formulas": [{"formula": "BaMg2As2", "space_group": "P-3m1", "share_of_atoms": 0.625, "formation_energy_eV_per_atom": -1.154, "structure_is_from": "the Materials Project"}, {"formula": "BaH2", "space_group": "Pnma", "share_of_atoms": 0.375, "formation_energy_eV_per_atom": -0.637, "structure_is_from": "the Materials Project"}], "energy_above_that_mixture_meV_per_atom": -36}, "structure": {"cell": {"a": 4.506, "c": 5.12}, "sites": [["Ba", "1a", 0, 0, 0], ["Mg", "1b", "1/3", "2/3", 0.4634], ["As", "1c", "2/3", "1/3", 0.5456], ["H", "1b", "1/3", "2/3", 0.0884]], "relaxed_in": "r²SCAN", "before_relaxation": {"source": "a calculated one from the Alexandria database", "space_group": "P3m1", "cell": {"a": 4.537, "c": 5.105}, "sites": [["Ba", "1a", 0, 0, 0], ["Mg", "1b", "1/3", "2/3", 0.4646], ["As", "1c", "2/3", "1/3", 0.5433], ["H", "1b", "1/3", "2/3", 0.0832]]}}, "notes_on_the_results": {"notes": ["Through its 3 As and 3 H, Ba shares edges with 6 Ba and 3 Mg, and corners with 6 Mg. Through its 3 As and 1 H, Mg shares edges with 3 Ba, and corners with 6 Ba and 6 Mg (Mg–As–Mg 117°).", "The relaxed crystal is itself among the listed phases, one from Alexandria.", "No moments survive from a start with parallel spins.", "The band gap is indirect, from A to a point near k = (0.44, 0, 0.21). The least direct gap lies at Γ. Here k is in the reciprocal axes of the conventional cell."]}, "run_times": {"relaxation_and_ground_state": ["The learned potential PET-MAD, first guess at the structure, which DFT may not use (4 atoms): 11 s on 4 vCPUs (AMD EPYC).", "r²SCAN single point, 2 runs (4 atoms): 7 s (5×5×5 k-mesh, spin-polarised) and 12 s (486 k-points) on 4 vCPUs (Intel Xeon).", "r²SCAN relaxation (4 atoms, 5×5×5 k-mesh, 6 steps): 8 s on 4 vCPUs (Intel Xeon).", "r²SCAN single point with band energies, 2 runs (4 atoms, 5×5×5 k-mesh): 7 s (bands at 52 k-points) and 14 s (bands at 98 k-points) on 4 vCPUs (Intel Xeon).", "Together these used 3.9 vCPU-minutes."]}}